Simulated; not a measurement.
{"formula": "RbKPbO3", "space_group": "C2/c", "property": "effective masses", "method": {"name": "r²SCAN without spin–orbit coupling or phonons, as the bare bands' conductivity masses, averaged over each edge's carriers at 300 K", "program": "The DFT code and BoltzTraP2 26.3.1", "known_error": "We have no test on bands as narrow as its holes', whose masses depend strongly on the functional, and whose real carriers often hop as small polarons, while in our tests the electrons' masses of 12 semiconductors were 8% off HSE06's."}, "notes": ["A carrier's mass is the harmonic mean over directions.", "The distance to the next band is the least at one k-point, among the states within 0.1 eV of the edge.", "Spin–orbit coupling on its heavy atoms can change the masses markedly.", "Coordinates of k are in the reciprocal axes of the conventional cell.", "The remaining notes are on the crystal's structure and ground state.", "The gap in r²SCAN is typically 20 to 30% too narrow, by our tests."], "values": {"electron_mass_mₑ": 0.53, "electron_masses_by_direction_mₑ": {"along c": 0.45, "along b": 0.57, "normal to the bc plane": 0.6}, "electron_density_of_states_mass_mₑ": 0.52, "effective_density_of_conduction_states_at_300_K_per_cm3": 9.3e+18, "conduction_bottom_at": "Γ", "distance_to_the_next_conduction_band_eV": 2.0, "hole_mass_mₑ": 4.9, "hole_masses_by_direction_mₑ": {"normal to the ab plane": 2.1, "along a": 11, "along b": 17}, "hole_density_of_states_mass_mₑ": 7.5, "effective_density_of_valence_states_at_300_K_per_cm3": 5.2e+20, "valence_top_at": "near k = (0, 0.36, 0)", "distance_to_the_next_valence_band_eV": 0.0}, "structure": {"cell": {"a": 6.385, "b": 12.676, "c": 5.994, "beta": 102.37}, "sites": [["Rb", "4e", 0, 0.2499, 0.25], ["K", "4e", 0, 0.5838, 0.25], ["Pb", "4e", 0, 0.9433, 0.25], ["O", "4e", 0, 0.7829, 0.25], ["O", "8f", 0.2061, 0.0421, 0.4908]], "relaxed_in": "r²SCAN", "starting_structure": "a calculated one from the Alexandria database"}, "ground_state": {"method": "r²SCAN", "program": "dft", "energy_above_hull_meV_per_atom": 10, "magnetic_order": "none"}, "notes_on_the_results": {"notes": ["The valence band comes within 0.02 eV of its top at Γ too."]}, "run_times": {"this_property": ["r²SCAN single point with band energies, 5 runs (12 atoms, 45 k-points): from 4 s (bands at 77 k-points) to 15 s (bands at 320 k-points) on 16 vCPUs, summing to 50 s.", "r²SCAN single point with band energies (12 atoms, 45 k-points, bands at 1 k-point): 13 s on 4 vCPUs (Intel Xeon).", "BoltzTraP2, band interpolation and Boltzmann transport (12 atoms, 7 bands, 596 irreducible k-points): 6 s on 4 vCPUs (AMD EPYC).", "Together these used 15 vCPU-minutes."]}}